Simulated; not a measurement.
{"formula": "CdFe2AsO4", "space_group": "C2/c", "property": "a calculation that gave no result", "of": {"calculation": "magnetocrystalline anisotropy", "settings": {"functional": "r2SCAN", "self-consistent": false}}, "method": {"name": "magnetocrystalline anisotropy, for the crystal as relaxed in r²SCAN+U (U = 2.5 eV on Fe)", "program": "dft"}, "notes": ["The remaining notes are on the crystal's structure and ground state.", "In our tests on oxides, the gap in r²SCAN with a U missed measured ones by 0.5 eV on average, and was about as often too wide as too narrow.", "r²SCAN+U can choose the wrong magnetic order, or give one to a crystal that really has none."], "structure": {"cell": {"a": 8.469, "b": 8.846, "c": 6.251, "beta": 124.76}, "sites": [["Cd", "4c", 0.25, 0.25, 0], ["Fe", "4a", 0, 0, 0], ["Fe", "4d", 0.25, 0.25, 0.5], ["As", "4b", 0, 0.5, 0], ["O", "8f", 0.0269, 0.2574, 0.5239], ["O", "8f", 0.2056, 0.012, 0.3767]], "relaxed_in": "r²SCAN+U (U = 2.5 eV on Fe)", "starting_structure": "a calculated one from the Alexandria database"}, "ground_state": {"method": "r²SCAN+U", "program": "dft", "energy_above_hull_meV_per_atom": 351, "magnetic_order": "antiferromagnetic"}, "notes_on_the_results": {"notes": ["The anisotropy is not settled, since the spins' response to spin–orbit coupling comes out unstable. An unstable response may be the method's fault, or the calculated collinear order may be no minimum."]}, "run_times": {"this_calculation": ["r²SCAN single point with force-theorem magnetic anisotropy, stopped by an error, 3 runs (16 atoms, 80 k-points, spin-polarised): 72 s to 3.0 min each on 16 vCPUs (Intel Xeon), summing to 5.6 min."]}}